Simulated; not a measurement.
{"formula": "HoMnCu4P3", "space_group": "Pnma", "property": "band gap", "method": {"name": "HSE06, without phonons or spin–orbit coupling", "program": "our DFT code", "known_error": "In our tests HSE06 closed several narrow gaps, of up to 0.3 eV, and an optical one of 0.75 eV. A zero can also be false where the real crystal has a lower symmetry."}, "notes": ["The run keeps the crystal's symmetry, so it could miss a gap that needs orbitals or charges to order.", "The remaining notes are on the crystal's structure and ground state.", "Ho is calculated as trivalent, with its 4f electrons held in the core, so their moment and levels are left out. Its PAW file is pslibrary's, regenerated with an added f projector that was set by agreement with VASP.", "r²SCAN can give a metal moments that are too large, or that the real one lacks, and can choose the wrong order."], "caution": "The crystal's structure or ground state is in some doubt; see the notes after the results.", "structure": {"cell": {"a": 12.551, "b": 3.761, "c": 10.81}, "sites": [["Ho", "4c", 0.2084, 0.25, 0.0792], ["Mn", "4c", 0.4811, 0.25, 0.208], ["Cu", "4c", 0.1789, 0.25, 0.7838], ["Cu", "4c", 0.1956, 0.25, 0.3701], ["Cu", "4c", 0.435, 0.25, 0.9597], ["Cu", "4c", 0.4943, 0.25, 0.5878], ["P", "4c", 0.122, 0.25, 0.5784], ["P", "4c", 0.3709, 0.25, 0.755], ["P", "4c", 0.3847, 0.25, 0.4053]], "relaxed_in": "r²SCAN", "starting_structure": "a calculated one from the Materials Project"}, "values": {"band_gap_eV": 0.0}, "ground_state": {"method": "r²SCAN", "program": "our DFT code", "energy_above_hull_meV_per_atom": 0, "band_gap_eV": 0.0, "magnetic_order_without_4f_moments": "antiferromagnetic"}, "notes_on_the_results": {"notes": ["The valence and conduction bands overlap, by at least 0.18 eV.", "The remaining notes are on the crystal's structure and ground state.", "The ground state's bands, in r²SCAN, touch or overlap only slightly, and that functional can close a real gap."]}, "run_times": {"this_property": ["Our DFT code, HSE06 single point with band energies (36 atoms, 24 k-points, bands at 9 k-points, spin-polarised): 31 min on 32 vCPUs (AMD EPYC).", "Our DFT code, HSE06 single point (36 atoms, 24 k-points, spin-polarised): 23 min on 32 vCPUs (Intel Xeon).", "Together these used 29 vCPU-hours."]}}